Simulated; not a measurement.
{"formula": "Fe4CoAl", "space_group": "P4/mmm", "property": "optical response and colour of a metal", "method": {"name": "r²SCAN", "program": "dft", "known_error": "In our tests on 21 metals, its reflectance near 633 nm missed the measured one by 4 percentage points in the median, but by 19 to 28 in copper, TiN and AuAl₂, and in an earlier test by 38 in VN."}, "notes": ["The spectrum is that of independent particles, without local fields or spin–orbit coupling. The free electrons' damping isn't calculated, but taken as 0.1 eV. The transitions between bands are smeared by 0.1 eV, and their lifetimes, which would smooth peaks and dips, are left out.", "A reflectance is a flat surface's at normal incidence, and the colour is that of its mirror reflection in daylight. They and ε are means over polarisations. The film is free-standing and has that mean ε, and the sunlight is AM1.5G. The sphere is far smaller than the wavelength, and a value for a range is a mean over photon energy. The dip is the lowest clear local minimum from 390 to 750 nm, and its place is only rough.", "These are the figures of the magnetic order that is given, and can change much with that order. The plasma energy and colour can be far off if the moments are false.", "The lowest plasmon is taken as the first energy at which ε₁ rises through zero with an ε₂ under 2, or under 5 if that zero is sharp. The strongest peak of energy loss can lie far higher. Over 8 eV ε₁ often grazes zero, so the plasmon can be many eV wide, and another zero could have counted. Its energy hasn't been tested against measurement.", "The remaining notes are on the crystal's structure and ground state.", "r²SCAN puts the magnetic metals Cr, Fe and Co too low in energy beside many of their compounds, so one that has been made can seem unstable, most of all where that element is among its competing phases.", "r²SCAN can give a metal moments that are too large, or that the real one lacks, and can choose the wrong order."], "structure": {"cell": {"a": 2.947, "c": 8.205}, "sites": [["Fe", "2g", 0, 0, 0.329], ["Fe", "2h", 0.5, 0.5, 0.1655], ["Co", "1a", 0, 0, 0], ["Al", "1d", 0.5, 0.5, 0.5]], "relaxed_in": "r²SCAN", "starting_structure": "a calculated one from the Alexandria database"}, "values": {"unscreened_plasma_energy_of_free_electrons_eV": 5.3, "polarisation_of_plasmon_and_onset": "none, as they are those of the mean ε", "lowest_plasmon_eV": 16.89, "interband_onset_eV": null, "reflectance_percent": {"450 nm": 51, "550 nm": 52, "633 nm": 55, "650 nm": 56}, "permittivity_at_633_nm": {"ε1": -2.7, "ε2": 18}, "dip_in_reflectance": {"wavelength_nm": 430, "reflectance_percent": 50}, "interband_ε2": {"0.5 eV": 70, "0.75 eV": 46, "1 eV": 27, "1.25 eV": 25, "1.5 eV": 24, "2 eV": 18, "3 eV": 16, "5 eV": 5.0}, "plasmonic_quality_−ε1/ε2_at_633_nm": 0.15, "colour_CIELAB": {"L*": 78, "a*": 0, "b*": 2, "C*": 2}, "sunlight_absorbed_by_an_opaque_piece_percent": 38, "daylight_through_a_10_nm_film_percent": 25, "width_of_hyperbolic_range_eV": 0.0, "absorption_of_a_small_sphere_in_water_um2_per_um3": {"400 to 700 nm": 15, "700 to 1350 nm": 5.4}, "mean_interband_ε2_from_800_to_2500_nm": 36}, "ground_state": {"method": "r²SCAN", "program": "dft", "energy_above_hull_meV_per_atom": 74, "magnetic_order": "ferromagnetic"}, "notes_on_the_results": {"notes": ["The mean ε₁ first rises through zero at 6.15 eV, but with an ε₂ of 4.1 that is too damped to count as a plasmon. With such a loss a zero counts only if its width is under a fifth of its energy, and this one's width is 2.49 eV. The lowest zero that is sharp, or has little loss, is the plasmon at 16.89 eV.", "Up to 8 eV, the mean ε₂ of the transitions between bands has a local peak of 6.8 at 7.0 eV. It is already over 1 at 0.3 eV, the lowest energy that is looked at, so no onset is given. A clear window, in which it stays under 1 just above the plasmon, is looked for only where the plasmon lies under 5 eV.", "At 633 nm, depending on the polarisation, it reflects 56% across c and 53% along c, a contrast of 3 points.", "The absorption of a small sphere of it in water has no strong, clear peak between 0.5 and 5 eV, but rises to 104 μm² per μm³ by 5 eV. The sphere's plasmon needs ε₁ near −3.5 and a small ε₂.", "From 5.99 eV to 6.36 eV, ε₁ is negative for one polarisation and positive for another, and that is the widest of several such stretches. But to count as hyperbolic it has to be larger in size than ε₂ in both, and no such range is 0.05 eV wide. Within that stretch it comes nearest at 6.21 eV, where ε is 0.58 + 4.3i across c and −0.49 + 3.7i along c."]}, "run_times": {"this_property": ["r²SCAN single point with independent-particle optics (6 atoms, 1,152 k-points, 49 empty bands, spin-polarised): 22 min on 4 vCPUs (AMD EPYC)."]}}